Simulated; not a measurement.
{"formula": "Eu2O2(CN2)", "space_group": "P-3m1", "property": "orbital make-up of the electronic states", "method": {"name": "r²SCAN, with Löwdin's projections of the states", "program": "our DFT code", "known_error": "In our tests on 61 crystals, our DFT code and VASP agreed within 0.05 eV on a centre and 1 point on a share nine times in ten, but another choice of orbitals often changes a share by 10 to 60% of itself, and typically moves a centre by 0.1 eV, or by 0.3 for an early metal's d and 0.7 for a metal's p."}, "notes": ["Our DFT code projects the states on free atoms' orbitals, made orthogonal by Löwdin's method, and our own script averages over energy, so counts and shares are approximate.", "A shell's centre is the mean energy of the middle 80% of its filled states, over all its element's atoms, and its marks are the means around their 10% and 90% points. Its count includes its share of the bonds, so a formally empty shell has one too.", "What a shell has below the lowest energy that is counted, as in the 2s bands of N, O and F, is left out, so its count can be short.", "Energies are from the Fermi level, and states are counted down to −12 eV. A shell may have gaps between its marks, so its centre is a mean and needn't be a level. Weight in a distant band can pull a mark far out, and the centre too.", "Densities of states are of both spins, and are converged to about 5%, except beside narrow peaks and in dips. Those at the Fermi level are averaged over about 0.1 eV, so beside a steep edge they take in its tail.", "The rest of the states lies in shells that aren't named, such as most elements' outer s, or in no orbital, as between the atoms. Most metals' empty p shells aren't projected on, so their neighbours' counts and shares take in part of that weight.", "The d shell of Eu is wide enough to take in part of the neighbours' states, so its weight in the filled states and at the Fermi level can be too high.", "These states are calculated without spin–orbit coupling, which would split Eu 4f.", "The remaining notes are on the crystal's structure and ground state.", "r²SCAN can make the volume of a compound of divalent Eu 5% too small. It also binds trivalent Eu too weakly, by about 0.6 eV for each Eu atom beyond its usual error, in our test against measurement.", "r²SCAN can choose the wrong magnetic order in a metal."], "caution": "The crystal's structure or ground state is in some doubt; see the notes after the results.", "structure": {"cell": {"a": 3.812, "c": 8.202}, "sites": [["Eu", "2d", "1/3", "2/3", 0.3188], ["C", "1a", 0, 0, 0], ["O", "2d", "1/3", "2/3", 0.6034], ["N", "2c", 0, 0, 0.1497]], "relaxed_in": "r²SCAN", "starting_structure": "a calculated one from the Materials Project"}, "values": {"filled_shells": {"Eu 5d": {"electrons_per_atom": 1.2, "centre_eV": -3.25, "lower_mark_eV": -5.6, "upper_mark_eV": -1.4}, "Eu 4f": {"electrons_per_atom": 6.2, "centre_eV": -1.41, "lower_mark_eV": -2.2, "upper_mark_eV": -0.7}, "C 2p": {"electrons_per_atom": 1.9, "centre_eV": -5.03, "lower_mark_eV": -5.5, "upper_mark_eV": -4.3}, "O 2p": {"electrons_per_atom": 4.8, "centre_eV": -2.44, "lower_mark_eV": -3.3, "upper_mark_eV": -1.0}, "N 2p": {"electrons_per_atom": 3.9, "centre_eV": -3.39, "lower_mark_eV": -6.0, "upper_mark_eV": -0.7}}, "states_at_the_fermi_level_per_eV_per_atom": 0.24, "mean_states_per_eV_per_atom_in_ranges_from_the_fermi_level": {"−1.5 to 0 eV": 1.06, "−0.3 to 0 eV": 0.22, "0 to 0.3 eV": 0.95, "0 to 1.5 eV": 0.19}, "shares_at_the_fermi_level_percent": {"Eu 4f": 75, "N 2p": 13, "O 2p": 8, "Eu 5d": 2, "the rest": 3}, "states_at_the_fermi_level_per_eV_per_atom_of_its_element": {"Eu 5d": 0.015, "Eu 4f": 0.63, "C 2p": 0.001, "O 2p": 0.066, "N 2p": 0.11}}, "ground_state": {"method": "r²SCAN", "program": "our DFT code", "energy_above_hull_meV_per_atom": 0, "magnetic_order": "ferromagnetic", "kind_of_order_is_decided_in_this_method": false}, "notes_on_the_results": {"notes": ["Within 1.5 eV of the Fermi level the density of states, per eV and atom and averaged over about 0.1 eV, is highest (2.53) at −1.00 eV. It stays above half of that from −1.23 to −0.78 eV. Within 1.5 eV of the Fermi level it is lowest (0.000) at the upper end of that range.", "The remaining notes are on the crystal's structure and ground state.", "Its Eu has a moment of about 6 μB, which marks it as trivalent, or nearly so. The real trivalent ion has no moment in its ground state, since its orbital moment, which is left out here, cancels its spin. r²SCAN also puts its one empty majority-spin 4f level at or just above the Fermi level, which closes any real gap or makes it far too narrow.", "The magnetic order is undecided, since the lowest states are too close to rank with confidence.", "The gap depends on the order: in r²SCAN and on the same k-points, another state, with opposed spins and no net moment, has a gap of 0.24 eV.", "r²SCAN puts europium's filled 4f states too high, which often closes a gap, and then makes its magnetic order unreliable. In that functional the crystal's electrons nearly fill whole bands, so the real one may well be a semiconductor."]}, "run_times": {"this_property": ["Our DFT code, r²SCAN single point with density of states (7 atoms, 605 k-points, 3,200-point k-mesh for the density of states, spin-polarised): 30 s on 16 vCPUs (AMD EPYC)."]}}